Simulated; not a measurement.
{"formula": "C14H18Cl2N2Pt", "space_group": "P2_1/c", "property": "band gap", "method": {"name": "HSE06, without phonons or spin–orbit coupling, but for the values that name the coupling", "program": "dft", "known_error": "In our tests on crystals of molecules or rare-gas atoms, HSE06's gap was 2 to 4.6 eV narrower than our G₀W₀'s and 3.8 narrower than one measured band gap, though 0.3 above one edge of absorption."}, "notes": ["If this gap lies between the filled and the empty d levels of Pt, excitations within that shell can absorb light far below it.", "The change that spin–orbit coupling makes to the gap is from HSE06 made self-consistent with it.", "Coordinates of k are in the reciprocal axes of the conventional cell."], "structure": {"cell": {"a": 7.711, "b": 7.135, "c": 14.576, "beta": 115.51}, "sites": [["N", "4e", 0.1247, 0.0739, 0.1482], ["H", "4e", 0.0662, 0.6842, 0.6923], ["H", "4e", 0.1941, 0.1606, 0.618], ["H", "4e", 0.2032, 0.6019, 0.8759], ["H", "4e", 0.2831, 0.1583, 0.9731], ["H", "4e", 0.2998, 0.5701, 0.3453], ["H", "4e", 0.3581, 0.5719, 0.2402], ["H", "4e", 0.3721, 0.1116, 0.5103], ["H", "4e", 0.4758, 0.5157, 0.6398], ["H", "4e", 0.4836, 0.7156, 0.5121], ["Pt", "2a", 0, 0, 0], ["C", "4e", 0.1286, 0.548, 0.7194], ["C", "4e", 0.2039, 0.2446, 0.1781], ["C", "4e", 0.2082, -0.0015, 0.3212], ["C", "4e", 0.2902, 0.1743, 0.3534], ["C", "4e", 0.289, 0.1996, 0.779], ["C", "4e", 0.3708, 0.2296, 0.4624], ["C", "4e", 0.3722, 0.0075, 0.8069], ["Cl", "4e", 0.1633, 0.719, 0.0408]], "relaxed_in": "r²SCAN+rVV10", "starting_structure": "a measured one from the Crystallography Open Database"}, "values": {"band_gap_eV": 4.04, "gap_type": "indirect", "valence_top_at": "zone-boundary point k = (0.5, 0.5, −0.5)", "conduction_bottom_at": "zone-boundary point k = (0.5, 0, 0)", "least_direct_gap_eV": 4.09, "least_direct_gap_at": "zone-boundary point k = (0.5, 0.5, −0.5)", "band_gap_with_spin_orbit_eV": 3.85, "least_direct_gap_with_spin_orbit_eV": 3.89}, "ground_state": {"method": "r²SCAN+rVV10", "program": "dft", "energy_above_hull_meV_per_atom": 152, "band_gap_eV": 2.99, "band_gap_with_spin_orbit_eV": 2.81, "magnetic_order": "none"}, "run_times": {"this_property": ["HSE06 single point with band energies (74 atoms, 18 k-points, bands at 8 k-points): 66 s on 32 vCPUs (Intel Xeon).", "HSE06 single point with band energies (74 atoms, 9 k-points, bands at 2 k-points): 19 s on 16 vCPUs (AMD EPYC).", "HSE06+SOC single point with band energies (74 atoms, 9 k-points, bands at 2 k-points): 3.5 min on 32 vCPUs (Intel Xeon).", "Together these used 2.5 vCPU-hours."]}}